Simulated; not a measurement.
{"property": "capture of carriers at a defect's level", "host": "monoclinic ZrO₂", "formula": "ZrO2", "space_group": "P2_1/c", "defect": "Rh on a site of Zr", "symbol": "Rh_Zr", "level": "(+1/0)", "series": ["Capture at the levels of Rh_Zr in monoclinic ZrO₂", "Capture at the (+1/0) level of Rh_Zr in monoclinic ZrO₂, alone and with a neighbouring defect", "Capture at the (+1/0) level of defects on a site of Zr in monoclinic ZrO₂", "Capture at the (+1/0) level of Rh on a cation's site, in several hosts"], "method": "Every value is calculated by DFT, and not measured, in our plane-wave PAW DFT code. Each is under its method's name: the screened hybrid HSE06; DD-r²SCAN, which is r²SCAN with a share of 1/ε∞ = 0.206 of unscreened exact exchange; the middle-range hybrid HISS; or plain r²SCAN, whose gap is too narrow. The cell has 144 sites, on r²SCAN's lattice, with one mean-value k-point and smooth cutoffs centred on 510 eV (HSE06 and HISS) and 540 eV (DD-r²SCAN and r²SCAN). Each charge's start came from a search of many sites, shapes and spins in r²SCAN and HSE06. HSE06 relaxed those starts. To find two states that a downhill path joins, one charge's structure is then given the other charge and relaxed. Each method relaxed both states at those spins, and followed each along the line through the minima, with closed shells kept unpolarised. Lower electronic states were searched for at both minima's structures, and not at the other points. The points take a looser SCF tolerance than the default, which moved a test's energy by under 0.2 meV. Where the carrier leaves its orbital on the defect, the difference of the two curves is extended as a straight line. Levels have Kumagai and Oba's correction (Phys. Rev. B 89, 195205), and count from that method's own band edges. The ions beyond the cell are added, as a second vibration that a point charge displaces, to the relaxation energies, Huang–Rhys factors, light, barriers and cross-sections. Cross-sections follow Alkauskas, Yan and Van de Walle (Phys. Rev. B 90, 075202), on each method's anharmonic curves. All take HSE06's electron–phonon coupling with the bands within 26 meV of the edge, uncorrected for the cell's charge, and a point charge's Sommerfeld factor at HSE06's harmonic mean mass. That analysis is by our own code. There is no spin–orbit coupling, dispersion term, vibrational entropy or narrowing of the gap by vibrations.", "lab_check": {"result": "This kind missed most of the marks that were set before it was compared with measurements. Only its levels passed. The figures are HSE06's, mostly for Si, Ge and GaN, and no gate oxide or silicon nitride was checked.", "levels": "Passed in HSE06 and DD-r²SCAN, and missed in the other two. 55 of 57 were found, and missed by 0.13 eV on average (10% of the gap), and by up to 0.67. DD-r²SCAN's missed by 0.13, HISS's by 0.18 and r²SCAN's by 0.28. Differences within a host missed by 0.14 eV, which is 90% of their mean size, though those over 0.2 eV had the right sign in 93% of pairs. The only three in oxides (Ga₂O₃ and ZnO) were all about 0.4 eV too shallow (34 to 71% of their depth). HSE06's gaps of GaN and AlN are 8% too narrow, and the other hybrids' 5 to 16% too wide. Oxides' gaps may be further off.", "relaxation_energies": "Missed. 20 were too large by 0.17 eV on average (53% of the measured mean), as an offset and not a factor, and the other hybrids' were larger still. In GaN about 0.07 eV of that comes from how the measured ones are defined. Changes within a host were good to 28%, and those over 0.1 eV had the right sign in 96% of pairs. Ten phonon energies were 37% too low, largely as they leave out the ions beyond the cell.", "light": "Missed. All 16 energies were too low, by 0.45 eV on average (17%; DD-r²SCAN's missed by 12% and HISS's by 11%) and by up to 1.3 in ZnO, though changes over 0.2 eV within a host all had the right sign. Ten widths in GaN were within 11% on average, but their order was unreliable.", "cross_sections": "Missed badly. 30 of 44 got a value. The 16 that release under three times their relaxation energy were off by a median factor of 10, and by up to 10⁵. The other 14 were off by a median factor of about 6,000, and by up to 10¹⁰ or more, nearly all too low, as were all 7 at attractive centres.", "barriers": "Missed. The cross-sections' own had a value for only 11, which missed by 0.02 eV on average, or as much as their size. Of the 16 classical barriers on the curves, 8 were under 0.1 eV, and the rest were 0.12 to 2.3 eV. So a high barrier or a small cross-section here doesn't show that the real capture is slow."}, "known_error": "A random sample, of 69 levels of 25 defects, was repeated in HSE06 in a cell about twice as large, at one k-point. In gaps over 2 eV the levels moved by 0.3% of the gap on average, the relaxation energies by 1.5% of their mean and the barriers by 5% of theirs. In narrower gaps those were 1.3%, 7% and 27%, the last mostly in a few cases. Cross-sections typically moved under twofold, but at worst by over 10⁵ (in Ge). By the later, fuller set of those repeats, about one in nine distances between the minima, and one in seven Huang–Rhys factors, moved by 10% or more. Searching 26 crossings in all coordinates changed their barriers by about 20% of their mean, and lowered 5 by over 0.1 eV. In a small cell, VASP's HSE06 repeated 172 sums of the two relaxation energies to 0.3% of their mean in the wider gaps, and to 0.5% in the narrower. In one more it ended in another electronic state, and was 55% higher. A barrier that rests on an extended curve is rough. Searching 47 defects again, with three times the random moves, found a state that was over 0.1 eV lower at 5 of their 154 stable charges (3%), all in oxides.", "definitions": "Q is the mass-weighted distance along the straight line from the higher charge's minimum (x = 0) to the lower's (x = 1). A charge's relaxation energy is its energy at the other's structure above its own minimum. Its phonon energy is from the cell's curvature along Q about that minimum, and its Huang–Rhys factor counts the phonons in its relaxation. A barrier on the curves is the least classical energy at which the two states meet, with the carrier at its band's edge. Tunnelling or a crossing off the line can make a real activation energy far lower, and a repulsive centre's field adds to it. Marcus's is (released − λ)²/4λ, for the mean relaxation energy λ, where the two are within twofold. A capture is inverted if it releases more than the final charge's relaxation energy. Light's energies are vertical ones, between the level and that band's edge. They're given where they lie in the gap and both charges keep the carrier on the defect, and don't show that it glows. A width is at half height, for a Gaussian. It takes one vibration along the line for all those in the cell, and so is narrower than they would give wherever soft and stiff ones both take part. A cross-section is for direct capture by many phonons alone, into one final structure, and is the coefficient over √(3kT/m), with the density-of-states mass. It leaves out capture through excited or hydrogen-like states, other vibrations, Auger capture and light, so a real one can be far larger. The carrier is taken to be in its band, though many oxides trap holes by themselves. A host's atom between the sites, with an empty site beside it, has sometimes just swung aside by about 1 Å, with its bonds whole. A small v is a vacancy.", "notes_with_values_in_HSE06_unless_they_name_another_method": ["In this host HSE06 traps a hole with no defect, about 0.18 eV from its band's edge. So a defect binds one only by as much as its level is deeper than that.", "Some of these results are doubtful; see the notes after them."], "band_gap_eV": {"HSE06": 5.29, "DD-r²SCAN": 6.01, "HISS": 6.14, "r²SCAN": 4.15}, "level_above_valence_band_eV": {"HSE06": 1.03, "DD-r²SCAN": 1.35, "HISS": 1.22, "r²SCAN": 0.63}, "distance_between_the_minima_u½Å": {"HSE06": 2.1, "DD-r²SCAN": 2.07, "HISS": 2.47, "r²SCAN": 1.58}, "longest_move_of_an_atom_Å": {"HSE06": 0.19, "DD-r²SCAN": 0.18, "HISS": 0.24, "r²SCAN": 0.12}, "part_of_each_relaxation_energy_from_ions_beyond_the_cell_eV": 0.27, "states": [{"charge": 1, "net_spin_μB": 2, "structure_in_HSE06": "One Rh lies 0.32 Å from a 7-fold site of Zr, with 6 O at 1.82 to 2.14 Å.", "relaxation_energy_eV": {"HSE06": 0.77, "DD-r²SCAN": 0.78, "HISS": 0.9, "r²SCAN": 0.6}, "phonon_energy_meV": {"HSE06": 34, "DD-r²SCAN": 36, "HISS": 35, "r²SCAN": 37}, "Huang_Rhys_factor": {"HSE06": 18.0, "DD-r²SCAN": 18.0, "HISS": 21.0, "r²SCAN": 12.0}}, {"charge": 0, "net_spin_μB": 1, "structure_in_HSE06": "One Rh lies on a 7-fold site of Zr, with 6 O at 1.90 to 2.21 Å.", "relaxation_energy_eV": {"HSE06": 0.89, "DD-r²SCAN": 0.91, "HISS": 1.02, "r²SCAN": 0.72}, "phonon_energy_meV": {"HSE06": 35, "DD-r²SCAN": 36, "HISS": 37, "r²SCAN": 39}, "Huang_Rhys_factor": {"HSE06": 21.0, "DD-r²SCAN": 21.0, "HISS": 24.0, "r²SCAN": 15.0}}], "electron_capture": {"reaction": "Rh_Zr(+1) + e⁻ → Rh_Zr(0)", "centre": "attractive", "energy_released_eV": {"HSE06": 4.26, "DD-r²SCAN": 4.66, "HISS": 4.92, "r²SCAN": 3.52}, "barrier_rests_on_an_extended_curve_in": "HSE06, DD-r²SCAN, HISS and r²SCAN", "barrier_on_the_curves_eV": {"HSE06": "over 2.5", "DD-r²SCAN": "over 2.5", "HISS": "over 2.5", "r²SCAN": "over 2.5"}, "Marcus's_barrier_eV": {"HSE06": "over 2.5", "DD-r²SCAN": "over 2.5", "HISS": "over 2.5", "r²SCAN": "over 2.5"}, "emitted_light_eV": {"HSE06": 3.37, "DD-r²SCAN": 3.75, "HISS": 3.9, "r²SCAN": 2.81}, "its_width_at_0_K_eV": {"HSE06": 0.5, "DD-r²SCAN": 0.51, "r²SCAN": 0.48}, "absorbed_light_that_frees_the_carrier_eV": {"HSE06": 5.03, "DD-r²SCAN": 5.45, "HISS": 5.81, "r²SCAN": 4.12}, "doubts_on_the_cross_section": "In HSE06 the capture releases over three times its relaxation energy, where one vibration gives far too little, and other routes usually take over. An attractive centre often captures much faster through its hydrogen-like states.", "direct_multiphonon_cross_section_at_300_K_cm²": {"HSE06": "under 1e-24", "DD-r²SCAN": "under 1e-24", "HISS": "under 1e-24", "r²SCAN": "under 1e-24"}, "in_HSE06": {"coupling_eV_per_u½Å": 0.0084, "coupling_taken_at": "Rh_Zr(0)", "Sommerfeld_factor_at_300_K": 9.7}}, "hole_capture": {"reaction": "Rh_Zr(0) + h⁺ → Rh_Zr(+1)", "centre": "neutral", "energy_released_eV": {"HSE06": 1.03, "DD-r²SCAN": 1.35, "HISS": 1.22, "r²SCAN": 0.63}, "barrier_rests_on_an_extended_curve_in": "r²SCAN", "barrier_on_the_curves_eV": {"HSE06": 0.03, "DD-r²SCAN": 0.16, "HISS": 0.05, "r²SCAN": 0.0}, "Marcus's_barrier_eV": {"HSE06": 0.01, "DD-r²SCAN": 0.07, "HISS": 0.02, "r²SCAN": 0.0}, "emitted_light_eV": {"HSE06": 0.26, "DD-r²SCAN": 0.56, "HISS": 0.32}, "its_width_at_0_K_eV": {"DD-r²SCAN": 0.44}, "absorbed_light_that_frees_the_carrier_eV": {"HSE06": 1.92, "DD-r²SCAN": 2.26, "HISS": 2.24, "r²SCAN": 1.35}, "direct_multiphonon_cross_section_at_300_K_cm²": {"HSE06": 1.7e-15, "DD-r²SCAN": 1.6e-16, "HISS": 1.5e-15, "r²SCAN": 2.2e-15}, "its_range_among_the_hybrids_in_decades": 1.0, "in_HSE06": {"coupling_eV_per_u½Å": 0.013, "coupling_taken_at": "Rh_Zr(+1)", "Sommerfeld_factor_at_300_K": 1.0, "coefficient_at_300_K_cm³_per_s": 1.1e-08, "cross_section_cm²": {"150 K": 2.2e-15, "450 K": 1.6e-15}, "its_activation_energy_near_300_K_eV": -0.01}}, "agreement_between_methods": {"the_level_lies": {"in the gap's lower half": "HSE06, DD-r²SCAN, HISS and r²SCAN"}, "the_lower_barrier_on_the_curves_is": {"the hole's": "HSE06, DD-r²SCAN, HISS and r²SCAN"}, "the_electron's_capture_is": {"inverted": "HSE06, DD-r²SCAN, HISS and r²SCAN"}, "the_hole's_capture_is": {"inverted": "HSE06, DD-r²SCAN, HISS and r²SCAN"}, "range_of_λ_among_the_hybrids_as_percent_of_its_mean": 15}, "atoms_in_HSE06": {"orbital_that_takes_the_carrier": "By Löwdin's projections at x = 0.5 and one k-point, which can make like atoms differ, it has 58% on Rh1 (mostly d), 11% on O1 (mostly p) and 9% on O2 (mostly p), and 1% on the half of the atoms that is furthest from the defect.", "bonds_and_near_distances_that_change_most_Å_from_+1_to_0": ["Zr2–O1 2.438 → 2.166", "O1–Zr1 2.370 → 2.211", "O1–Rh1 1.818 → 1.973", "Zr2–O7 2.097 → 2.187", "O6–Zr3 2.447 → 2.361", "O6–Rh1 2.136 → 2.211"], "columns": "atom | place at x = 0, in Å from the defect's middle | move to x = 1, in Å | moments at x = 0 and 1, in μB | Bader charges likewise", "nearest_atoms": ["Rh1 | 0.00 0.00 0.00 | 0.00 -0.02 0.02 | 1.11 0.69 | 1.91 1.73", "O1 | -0.87 -1.31 0.91 | -0.08 -0.16 0.04 | 0.51 0.10 | -0.91 -1.17", "O2 | -0.64 -0.71 -1.65 | -0.07 -0.10 0.03 | 0.08 -0.01 | -1.10 -1.16", "O3 | -1.58 1.08 -0.10 | 0.01 -0.03 0.04 | 0.08 0.13 | -1.12 -1.13", "O4 | 1.11 1.39 -0.97 | 0.02 0.02 0.02 | 0.04 0.01 | -1.26 -1.27", "O5 | 1.61 -1.16 -0.63 | 0.00 0.01 -0.02 | 0.02 0.03 | -1.26 -1.28", "O6 | 0.79 1.19 1.59 | 0.01 0.05 0.07 | 0.03 0.00 | -1.26 -1.30", "Zr1 | -0.23 -2.27 2.98 | -0.04 0.05 -0.07 | 0.01 0.00 | 2.72 2.72", "Zr2 | -2.84 -2.73 0.68 | 0.11 0.05 0.00 | 0.01 0.00 | 2.72 2.73", "Zr3 | -0.33 2.93 2.90 | 0.01 -0.01 0.00 | 0.00 0.00 | 2.73 2.73", "O7 | -4.33 -3.83 1.66 | 0.01 0.01 0.00 | 0.00 0.00 | -1.38 -1.39"]}, "curves_in_HSE06": {"columns": "x | Q in u½Å | the cell's energy in eV above its own minimum, of Rh_Zr(+1) | of Rh_Zr(0). Brackets mark a point that the curve leaves out, as one charge's electrons are changing their state there or before it, and a dash one that wasn't obtained.", "points": ["-1.73 | -3.64 | 2.635 | –", "-1.33 | -2.79 | 1.432 | (3.919)", "-0.92 | -1.93 | 0.632 | 2.520", "-0.49 | -1.02 | 0.163 | 1.433", "0.00 | 0.00 | 0.000 | 0.617", "0.25 | 0.53 | 0.037 | 0.342", "0.50 | 1.05 | 0.144 | 0.152", "0.75 | 1.58 | 0.306 | 0.039", "1.00 | 2.10 | 0.504 | 0.000", "1.48 | 3.11 | 1.034 | 0.166", "1.89 | 3.98 | (1.661) | 0.645", "2.26 | 4.76 | – | 1.441", "2.62 | 5.52 | – | 2.646"]}, "repeats": {"HSE06_in_72_sites_at_one_k_point": {"level_above_valence_band_eV": 1.03, "distance_u½Å": 2.22, "relaxation_energies_eV": [0.79, 0.91], "barriers_eV": {"electron": "over 2.5", "hole": 0.01}}, "HSE06_in_288_sites_at_one_k_point": {"level_above_valence_band_eV": 1.03, "distance_u½Å": 2.18, "relaxation_energies_eV": [0.78, 0.88], "barriers_eV": {"electron": "over 2.5", "hole": 0.02}, "cross_sections_at_300_K_cm²": {"electron": "under 1e-24", "hole": 1.8e-15}}}, "host_crystal": {"primitive_cell_Å": ["5.1534 0.0000 -0.0098", "0.0000 5.2249 0.0000", "-0.8617 0.0000 5.2606"], "supercell_matrix": [[-1, -2, -1], [1, -2, 1], [-2, 1, 1]], "nearest_image_Å": 12.5, "means_over_directions_in_r²SCAN": {"optical_permittivity": 4.86, "static_permittivity": 20.1, "mean_longitudinal_optical_phonon_meV": 87}, "masses_of_one_band_and_valley_in_HSE06": {"electron": {"density_of_states": 3.1, "harmonic_mean": 1.4}, "hole": {"density_of_states": 3.3, "harmonic_mean": 2.6}}}, "notes_on_the_results": {"notes_with_values_in_HSE06_unless_they_name_another_method": ["In HISS the carrier changes its orbital on the defect between the minima. The curves keep to one orbital, so barriers beyond that change are less sure."]}, "run_times": ["HSE06 relaxation and search for lower electronic states in our DFT code, 3 runs (144 atoms): 40 to 48 s each on one H200.", "HSE06 in our DFT code: both charges' relaxations, the points of both curves, and the searches for lower electronic states, 3 runs (72 to 288 atoms): 160 to 926 s each on one H200.", "HSE06 relaxation of the perfect supercell, and band edges in the primitive cell, in our DFT code, 3 runs (72 to 288 atoms): 16 to 21 s each on one H200.", "HSE06 electron–phonon couplings with the band edges in our DFT code, 2 runs (144 to 288 atoms): 172 to 702 s each on one H200.", "DD-r²SCAN in our DFT code: both charges' relaxations, the points of both curves, and the searches for lower electronic states (144 atoms): 347 s on one H200.", "DD-r²SCAN relaxation of the perfect supercell, and band edges in the primitive cell, in our DFT code (144 atoms): 24 s on one H200.", "HISS in our DFT code: both charges' relaxations, the points of both curves, and the searches for lower electronic states (144 atoms): 418 s on one H200.", "HISS relaxation of the perfect supercell, and band edges in the primitive cell, in our DFT code (144 atoms): 33 s on one H200.", "r²SCAN in our DFT code: both charges' relaxations, the points of both curves, and the searches for lower electronic states (144 atoms): 918 s on 32 vCPUs (AMD EPYC).", "r²SCAN relaxation of the perfect supercell, and band edges in the primitive cell, in our DFT code (144 atoms): 12 s on 32 vCPUs (AMD EPYC).", "two points in the RPA on HSE06's orbitals in our DFT code, in the small cell, 2 runs (72 atoms): 177 to 181 s each on one H200."]}